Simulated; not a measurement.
{"formula": "Mg14FeAlO16", "space_group": "Pmmm", "property": "relaxed structure and formation energy", "method": {"name": "r²SCAN+U (U = 2.5 eV on Fe)", "program": "dft", "known_error": "On oxides and halides with a U in our tests, it missed measured formation enthalpies by 0.03 eV per atom and volumes by 1% on average. Its competing phases and elements may have used any of our builds. Put on one zero, their energies agreed within 0.13 meV per atom in nine of ten, but about one magnetic run in fifty ended in another state."}, "notes": ["A learned potential took the relaxation's first steps, and DFT finished it. No distortion of lower symmetry was looked for, except any that an order of spins or orbitals brings, so the crystal may be unstable against one.", "The hull is built from a list of measured and predicted phases of these elements, in the same method. Most of those were relaxed by a learned potential and then loosely by DFT, which in a few left the potential's cell as it was.", "The energies of the metals with a U, and of O₂, F₂ and Cl₂, each have a shift that is fitted to measured formation enthalpies.", "A label such as Mg1 counts that element's sites, in the structure's order.", "The formation energy is relative to hcp Mg, Fe's fitted energy, fcc Al and O₂'s fitted energy.", "In our tests on oxides, the gap in r²SCAN with a U missed measured ones by 0.5 eV on average, and was about as often too wide as too narrow.", "r²SCAN+U can choose the wrong magnetic order, or give one to a crystal that really has none."], "caution": "Some of these results are doubtful; see the notes after them.", "values": {"formation_energy_eV_per_atom": -2.895, "energy_above_hull_meV_per_atom": 86, "band_gap_eV": 0.95, "density_g_per_cm3": 3.79, "volume_Å3_per_atom": 9.3, "magnetic_order": "antiferromagnetic", "kind_of_order_is_decided_in_this_method": true, "net_moment_μB_per_formula_unit": 0.0, "dimensions_of_bonding": 3, "is_polar": false, "nearest_neighbours_Å": {"Al–O": 1.82, "Mg–O": 2.0, "Fe–O": 2.1}, "neighbours": {"Mg1, Mg3, Mg4, Mg5, Mg6 and Mg7": "6 O at 2.00 to 2.16 Å [MgO₆ octahedron, angles 79 to 102°]", "Mg2": "6 O (2 at 2.06, 2 at 2.10 and 2 at 2.21 Å) [MgO₆ octahedron]", "Fe": "6 O (2 at 2.10, 2 at 2.20 and 2 at 2.40 Å) [FeO₆ octahedron, uneven bonds]", "Al": "6 O (2 at 1.82, 2 at 1.99 and 2 at 2.10 Å) [AlO₆ octahedron, uneven bonds]", "O1, O2, O7 and O9": "6 Mg at 2.06 to 2.16 Å", "O3": "4 Mg (2 at 2.06 and 2 at 2.09 Å) and 2 Fe at 2.10 Å", "O4": "2 Al at 2.10 Å and 4 Mg (2 at 2.10 and 2 at 2.16 Å)", "O5": "5 Mg (1 at 2.00, 2 at 2.08 and 2 at 2.10 Å) and 1 Fe at 2.20 Å", "O6": "1 Al at 1.99 Å and 5 Mg (2 at 2.10, 2 at 2.15 and 1 at 2.21 Å)", "O8": "1 Al at 1.82 Å, 4 Mg (2 at 2.10 and 2 at 2.12 Å) and 1 Fe at 2.40 Å"}, "shortest_distances_of_other_pairs_Å": {"Mg–Mg": 2.94, "Mg–Fe": 2.94, "Mg–Al": 2.97}, "lowest_mixture_of_other_formulas": [{"formula": "MgO", "space_group": "Fm-3m", "share_of_atoms": 0.833, "formation_energy_eV_per_atom": -3.047, "structure_is_from": "the Materials Project"}, {"formula": "MgAl2O4", "space_group": "Fd-3m", "share_of_atoms": 0.109, "formation_energy_eV_per_atom": -3.339, "structure_is_from": "the Materials Project"}, {"formula": "MgFe2O4", "space_group": "P4_122", "share_of_atoms": 0.036, "formation_energy_eV_per_atom": -2.111, "structure_is_from": "the Materials Project"}, {"formula": "Fe", "share_of_atoms": 0.021}], "energy_above_that_mixture_meV_per_atom": 86}, "structure": {"cell": {"a": 4.194, "b": 8.402, "c": 8.45}, "sites": [["Mg", "1a", 0, 0, 0], ["Mg", "1c", 0, 0, 0.5], ["Mg", "2o", 0.5, 0.2514, 0], ["Mg", "2p", 0.5, 0.2504, 0.5], ["Mg", "2s", 0.5, 0, 0.2485], ["Mg", "2t", 0.5, 0.5, 0.2441], ["Mg", "4u", 0, 0.2525, 0.2453], ["Fe", "1e", 0, 0.5, 0], ["Al", "1g", 0, 0.5, 0.5], ["O", "1b", 0.5, 0, 0], ["O", "1d", 0.5, 0, 0.5], ["O", "1f", 0.5, 0.5, 0], ["O", "1h", 0.5, 0.5, 0.5], ["O", "2m", 0, 0.2378, 0], ["O", "2n", 0, 0.2631, 0.5], ["O", "2q", 0, 0, 0.2557], ["O", "2r", 0, 0.5, 0.2841], ["O", "4v", 0.5, 0.251, 0.2507]], "relaxed_in": "r²SCAN+U (U = 2.5 eV on Fe)", "before_relaxation": {"source": "a calculated one from the Materials Project", "space_group": "Pmmm", "cell": {"a": 4.243, "b": 8.502, "c": 8.549}, "sites": [["Mg", "1a", 0, 0, 0], ["Mg", "1c", 0, 0, 0.5], ["Mg", "2o", 0.5, 0.2514, 0], ["Mg", "2p", 0.5, 0.2504, 0.5], ["Mg", "2s", 0.5, 0, 0.2486], ["Mg", "2t", 0.5, 0.5, 0.2443], ["Mg", "4u", 0, 0.2526, 0.2453], ["Fe", "1e", 0, 0.5, 0], ["Al", "1g", 0, 0.5, 0.5], ["O", "1b", 0.5, 0, 0], ["O", "1d", 0.5, 0, 0.5], ["O", "1f", 0.5, 0.5, 0], ["O", "1h", 0.5, 0.5, 0.5], ["O", "2m", 0, 0.238, 0], ["O", "2n", 0, 0.2634, 0.5], ["O", "2q", 0, 0, 0.2559], ["O", "2r", 0, 0.5, 0.2845], ["O", "4v", 0.5, 0.251, 0.2507]]}}, "notes_on_the_results": {"notes": ["Through its 6 O, each Mg shares edges with 8 to 12 Mg, 0 to 2 Fe and 0 to 2 Al, and corners with 4 to 6 Mg (Mg–O–Mg 162 to 180°), 0 to 2 Fe and 0 to 2 Al. Through its 6 O, Fe shares edges with 12 Mg, and corners with 2 Mg, 2 Fe (Fe–O–Fe 180°) and 2 Al. Through its 6 O, Al shares edges with 12 Mg, and corners with 2 Mg, 2 Fe and 2 Al (Al–O–Al 180°).", "Another structure of this formula, one from the Materials Project in space group P4/mmm, lies 15 meV per atom above the crystal.", "The lowest calculated mixture of competing phases rests on the fitted energy of Fe, with which that metal's compounds are usually off by 0.1 eV for each of its atoms, and seldom by over 0.3. Alloys and other metal-rich compounds of Fe are left out in r²SCAN+U, and one of them might lower the mixture.", "Occupations of the d shells' natural orbitals, out of 1 for each spin, with U = 2.5 eV on Fe: Fe, majority 0.99 × 2, 0.98 × 2, 0.97 and minority 0.96, 0.95, 0.08, 0.04, 0.03.", "The electrons with a U may settle in several states, and this is the lowest that a search found in this cell. The orbitals with a U have less symmetry than the starting structure, and the atoms were free to follow.", "Whether the band gap is direct is left open, since the calculated cell, of 64 atoms, is nearly 32 copies of a smaller one, whose bands it folds together."]}, "run_times": {"relaxation_and_ground_state": ["The learned potential PET-OMat, first guess at the structure, which DFT may not use (32 atoms): 10 s on 4 vCPUs (Intel Xeon).", "r²SCAN+U single point, 3 runs (32 atoms): from 10 s (48 k-points, light settings) to 42 s (32 k-points, spin-polarised) on 4 vCPUs (AMD EPYC), summing to 79 s.", "r²SCAN+U single point, 23 runs (spin-polarised): from 9 s (32 atoms, 48 k-points, light settings) to 59 s (32 atoms, 192 k-points) on 16 vCPUs (AMD EPYC), summing to 8.2 min.", "r²SCAN+U search for the lowest filling of the orbitals (32 atoms, 8 k-points, spin-polarised, light settings): 4.4 min on 4 vCPUs (AMD EPYC).", "r²SCAN+U search for the lowest filling of the orbitals (64 atoms, 6 k-points, spin-polarised, light settings): 27 s on 16 vCPUs (AMD EPYC).", "r²SCAN+U relaxation, 4 runs (spin-polarised): from 35 s (32 atoms, 72 k-points, 5 steps) to 1.7 min (64 atoms, 75 k-points, 4 steps) on 16 vCPUs (AMD EPYC), summing to 3.8 min.", "r²SCAN+U single point with band energies, 2 runs (64 atoms, 75 k-points, spin-polarised): 26 s (bands at 10 k-points) and 2.2 min (bands at 86 k-points) on 16 vCPUs (AMD EPYC).", "Together these used 4.4 vCPU-hours."]}}